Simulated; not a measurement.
{"formula": "KMgF3", "space_group": "Pm-3m", "property": "point defect", "of": {"defect": "interstitial H"}, "method": {"name": "r²SCAN supercell at one k-point, searched from several starting structures in PBEsol, corrected for its size, and set against HSE06's band edges", "program": "VASP 6.6.1, with our DFT code for the band edges and the permittivity, and pydefect 0.10.1 for the correction", "known_error": "Hydrogen's levels were 0.07 eV from measured ones on average in eight semiconductors, though in wide gaps it came out deep where a shallow state is also seen; formation energies were 0.5 eV off for Schottky and Frenkel pairs, nearly all in halides, and a like calculation of neutral oxygen vacancies was 0.8 eV off."}, "notes": ["Charges from +1 to −1 were calculated, in a supercell of 60 atoms whose images lie 9.8 Å apart. There, at one mean-value k-point, away from Γ, VASP relaxed nine defect structures with PBEsol, and then, with r²SCAN, the best at each charge that the defect held. A relaxation stops, often at its first step in the second functional, once it is predicted to gain under 4 meV more in the first or 8 meV in the second, and that gain is counted. One that runs out of steps may have up to 50 meV left. The size correction (after Kumagai and Oba) uses a static permittivity of 6.2.", "The remaining notes are on the crystal's structure and ground state.", "The gap of a halide in r²SCAN is typically 25 to 35% too narrow, by our tests."], "caution": "Some of these results are doubtful; see the notes after them.", "structure": {"cell": {"a": 3.981}, "sites": [["K", "1a", 0, 0, 0], ["Mg", "1b", 0.5, 0.5, 0.5], ["F", "3c", 0, 0.5, 0.5]], "relaxed_in": "r²SCAN", "starting_structure": "a measured one from the Crystallography Open Database"}, "values": {"host_band_gap_eV": 9.61, "stable_charges": [1, 0, -1], "transition_levels": [{"charges": "+1/0", "above_valence_band_eV": 6.46, "below_conduction_band_eV": 3.15}, {"charges": "0/-1", "above_valence_band_eV": 6.6, "below_conduction_band_eV": 3.01}], "formation_energy_with_fermi_level_at_valence_band_top_eV": {"+1": -2.44, "0": 4.01, "-1": 10.61}, "formation_energy_with_fermi_level_in_mid_gap_eV": 2.36, "growth_for_these_energies": {"favours_the_defect": "most", "chemical_potentials_from_elements_at_0_K_eV": {"H": -0.71}, "in_equilibrium_with": ["H₂ gas at 1000 K and 1 bar"]}, "unpaired_electrons": {"+1": 0, "0": 1, "-1": 0}, "capture_of_a_carrier": {"charge_before": 0, "captures": "hole", "zero_phonon_line_eV": 6.46, "relaxation_energy_eV": 5.0, "mean_phonon_energy_meV": 24, "huang_rhys_factor": 207.2, "classical_barrier_to_nonradiative_capture_eV": 0.11, "emission_peak_if_radiative_eV": 1.46, "emission_width_at_300_K_eV": 1.24}}, "ground_state": {"method": "r²SCAN", "program": "our DFT code", "energy_above_hull_meV_per_atom": 0, "magnetic_order": "none"}, "notes_on_the_results": {"notes": ["Aligned by the mean electrostatic potential, HSE06's valence-band top lies 1.09 eV below r²SCAN's, and its conduction-band bottom 0.22 eV above r²SCAN's, whose gap is 8.30 eV with the supercell's settings. Unless it is said below, a deep level stays put while those edges move, so its depth changes by that edge's shift.", "At a charge of +1, it has 2 F at 1.15 Å. At a charge of 0, with one unpaired electron and 57% of the atoms' spin on one H, it has 4 F at 2.08 to 2.13 Å and 2 K at 2.24 Å. At a charge of −1, it has 2 Mg at 2.01 to 2.03 Å, 3 F at 2.13 to 2.41 Å and 2 K at 2.34 Å, and one F atom has moved 1.0 Å away from it.", "At a charge of 0 the defect can capture a hole from the valence-band top, which frees 6.46 eV. The atoms then move, by 3.8 amu^½ Å in mass-weighted distance, and give 5.00 eV to phonons, so the emission peaks at 1.46 eV. Of that relaxation, 0.67 eV is the correction for the cell's size, mostly for the ions' polarisation beyond it. The motion and its forces are only those within the cell. By the forces that set off that motion, the phonons' mean energy is 24 meV, and so the Huang–Rhys factor is 207. That makes the band 0.82 eV wide at half its height in the cold, and 1.24 eV at 300 K. The two states' parabolas cross 0.11 eV up, which is the classical barrier to capture without light. Any error in HSE06's gap passes into these energies. Stiff modes rule the phonons' mean energy, so the Huang–Rhys factor is a lower bound. The hole is taken from its band's edge, though by this method it first traps itself in this crystal, by 1.33 eV, which would lower the zero-phonon line by as much. In our tests in GaN, this method's emission peaks were 0.15 to 0.9 eV too low.", "H₂ is taken as no richer than at 1000 K and 1 bar, and all else is at 0 K. Steam and hydrogen's other gaseous compounds are counted only as solids at 0 K, so in a crystal that hydrogen reduces easily the true formation energy is higher. With the Fermi level less than 2.44 eV above the valence-band top its energy is below zero, so it would form until it had pushed the Fermi level back.", "The charge 0 is stable by only 0.07 eV, which is within this method's error, so it may not be stable at all. Only its likeliest places were calculated, so a lower one may have been missed. Only the nearest neighbours are listed, so longer bonds may be left out. HSE06 often makes so wide a gap too narrow, by a few tenths of an eV or, in the widest, by over 2 eV, so levels may lie further from one edge or both than is given, and one just inside the true gap may be missed. The edges' error also passes into the formation energies of charged states, and of those with a shallow or localised carrier."]}, "run_times": {"this_property": ["Our DFT code, r²SCAN single point (5 atoms, 128 k-points): 5 s on 4 vCPUs (AMD EPYC).", "Our DFT code, HSE06 single point with band energies (5 atoms, 5×5×5 k-mesh, bands at 1 k-point): 14 s on 16 vCPUs (AMD EPYC).", "Our DFT code, r²SCAN single point with band energies (5 atoms, 250 k-points, bands at 4 k-points): 5 s on 4 vCPUs (AMD EPYC).", "Our DFT code, r²SCAN DFPT Γ-point phonons, permittivity and Born charges with their ground state (5 atoms, 128 k-points, further k-points of its own for the field's response): 13 s on 4 vCPUs (AMD EPYC).", "pydefect, finite-size charge corrections, 11 runs: 2 to 3 s each on 4 vCPUs (AMD EPYC), summing to 28 s.", "Its runs, timed or not, include those on the perfect crystal, and any on an element, but not those behind its hull of competing phases."]}}